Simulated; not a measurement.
{"formula": "MgNi4CoO8", "space_group": "P-1", "property": "Bader charges", "method": {"name": "r²SCAN+U (U = 2.4 eV on Ni and 2.3 eV on Co), with Bader's analysis of the density", "program": "our DFT code", "known_error": "In our tests on over 100 crystals, our DFT code's and VASP's mean charges of an element differed by 0.01 e in the median, and by about 0.3 e at most, in perchlorates, where our DFT code's match a calculation with all the electrons."}, "notes": ["Sites are numbered by element in the order of the structure's list, and are given only where an element's atoms differ by 0.05 e or more.", "A Bader charge is not an oxidation state: in a salt it's usually smaller, and in an alloy it also counts how the atoms share the space.", "Our own script averages the atoms' charges, and gives any maximum of the density on a bond between two like atoms of a non-metal or metalloid to those atoms.", "The remaining notes are on the crystal's structure and ground state.", "In our tests on oxides, the gap in r²SCAN with a U missed measured ones by 0.5 eV on average, and was about as often too wide as too narrow.", "r²SCAN+U can choose the wrong magnetic order, or give one to a crystal that really has none."], "caution": "The crystal's structure or ground state is in some doubt; see the notes after the results.", "structure": {"cell": {"a": 5.733, "b": 5.815, "c": 5.828, "alpha": 89.69, "beta": 119.52, "gamma": 119.59}, "sites": [["Mg", "1a", 0, 0, 0], ["Ni", "1d", 0.5, 0, 0], ["Ni", "1f", 0.5, 0, 0.5], ["Ni", "1g", 0, 0.5, 0.5], ["Ni", "1h", 0.5, 0.5, 0.5], ["Co", "1b", 0, 0, 0.5], ["O", "2i", 0.0009, 0.7749, 0.7273], ["O", "2i", 0.0441, 0.7941, 0.2951], ["O", "2i", 0.4634, 0.2097, 0.7086], ["O", "2i", 0.5011, 0.2276, 0.2726]], "relaxed_in": "r²SCAN+U (U = 2.4 eV on Ni and 2.3 eV on Co)", "starting_structure": "a calculated one from the Materials Project"}, "values": {"mean_charges_e": {"Mg": 1.76, "Ni": 1.38, "Co": 1.64, "O": -1.11}, "charges_of_unlike_sites_e": {"Ni1": 1.32, "Ni2": 1.51, "Ni3": 1.35, "Ni4": 1.33, "O1": -1.21, "O2": -1.05, "O3": -0.99, "O4": -1.2}, "mean_basin_volumes_Å3": {"Mg": 4.5, "Ni": 8.2, "Co": 6.6, "O": 11.9}}, "ground_state": {"method": "r²SCAN+U", "program": "our DFT code", "energy_above_hull_meV_per_atom": 30, "magnetic_order": "ferrimagnetic"}, "notes_on_the_results": {"notes": ["The remaining notes are on the crystal's structure and ground state.", "Learned potentials relaxed some other structures of this formula and put them higher, and DFT didn't calculate them, so one may still be lower."]}, "run_times": {"this_property": ["Our DFT code, r²SCAN+U single point with Bader charges (14 atoms, 7×7×7 k-mesh, spin-polarised): 85 s on 16 vCPUs (AMD EPYC)."]}}